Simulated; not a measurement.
{"formula": "DyIrGe", "space_group": "Pnma", "property": "plasma frequency and Fermi velocity", "method": {"name": "r²SCAN", "program": "Our DFT code and BoltzTraP2 26.3.1", "known_error": "In our tests on 28 metals, its plasma frequencies missed the measured ones by 13% in the median and were mostly too high, most of all in the magnets Fe and FeSn, at 1.7 and 2.6 times the measured."}, "notes": ["BoltzTraP2 interpolated the bands from 168 irreducible k-points. The sums over the Fermi surface are at 300 K, without spin–orbit coupling. The plasma frequency is Drude's, unscreened. All electrons are taken to have one mean free path λ, which isn't calculated. Correlations that make electrons heavier are left out.", "The remaining notes are on the crystal's structure and ground state.", "Dy is calculated as trivalent, with its 4f electrons held in the core, so their moment and levels are left out. Its PAW file is pslibrary's, regenerated with an added f projector that was set by agreement with VASP.", "The ground state's values with spin–orbit coupling are our DFT code's without it, plus the changes that VASP finds in r²SCAN, since our DFT code can't add it with our PAW files that hold 4f electrons in the core."], "structure": {"cell": {"a": 6.861, "b": 4.289, "c": 7.561}, "sites": [["Dy", "4c", 0.0034, 0.25, 0.1922], ["Ir", "4c", 0.1598, 0.25, 0.5657], ["Ge", "4c", 0.2929, 0.25, 0.8904]], "relaxed_in": "r²SCAN", "starting_structure": "a calculated one from the Materials Project"}, "values": {"plasma_frequency_eV": 2.81, "rms_fermi_velocity_1e5_m_per_s": 4.24, "resistivity_times_mean_free_path_1e-16_ohm_m2": 27.9, "lowest_plasma_frequency_eV": 2.29, "highest_plasma_frequency_eV": 3.11, "resistivity_times_mean_free_path_along_best_axis_1e-16_ohm_m2": 21.5, "resistivity_times_mean_free_path_along_worst_axis_1e-16_ohm_m2": 36.8}, "ground_state": {"method": "r²SCAN", "program": "our DFT code", "energy_above_hull_meV_per_atom": 0, "magnetic_order_without_4f_moments": "none"}, "notes_on_the_results": {"notes": ["The plasma frequency is 3.11 eV along b, 2.97 along c and 2.29 along a, with a root mean square of 2.81. On their own k-mesh, these sums have 0.31 states per eV and atom at the Fermi level.", "The resistivity times λ is 21.5 × 10⁻¹⁶ Ω m² along b, 29.5 along c and 36.8 along a, with a harmonic mean of 27.9."]}, "run_times": {"this_property": ["Our DFT code, r²SCAN single point with band energies, 3 runs (12 atoms, 224 k-points): from 10 s (bands at 69 k-points) to 18 s (bands at 320 k-points) on 16 vCPUs (AMD EPYC), summing to 40 s.", "BoltzTraP2, band interpolation and Boltzmann transport, 2 runs (12 atoms, 6 bands): 3 s (69 irreducible k-points) and 3 s (168 irreducible k-points) on 4 vCPUs (AMD EPYC).", "Together these used 11 vCPU-minutes."]}}